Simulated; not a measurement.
{"formula": "Ti2TaGe", "space_group": "P4/mmm", "property": "orbital make-up of the electronic states", "method": {"name": "r²SCAN, with Löwdin's projections of the states", "program": "our DFT code", "known_error": "In our tests on 61 crystals, our DFT code and VASP agreed within 0.05 eV on a centre and 1 point on a share nine times in ten, but another choice of orbitals often changes a share by 10 to 60% of itself, and typically moves a centre by 0.1 eV, or by 0.3 for an early metal's d and 0.7 for a metal's p."}, "notes": ["Our DFT code projects the states on free atoms' orbitals, made orthogonal by Löwdin's method, and our own script averages over energy, so counts and shares are approximate.", "A shell's centre is the mean energy of the middle 80% of its filled states, over all its element's atoms, and its marks are the means around their 10% and 90% points. Its count includes its share of the bonds, so a formally empty shell has one too.", "Energies are from the Fermi level, and states are counted down to −17 eV. A shell may have gaps between its marks, so its centre is a mean and needn't be a level. Weight in a distant band can pull a mark far out, and the centre too.", "Densities of states are of both spins, and are converged to about 5%, except beside narrow peaks and in dips. Those at the Fermi level are averaged over about 0.1 eV, so beside a steep edge they take in its tail.", "The rest of the states lies in shells that aren't named, such as most elements' outer s, or in no orbital, as between the atoms. Most metals' empty p shells aren't projected on, so their neighbours' counts and shares take in part of that weight.", "These states are calculated without spin–orbit coupling, which would split Ta 5d."], "structure": {"cell": {"a": 3.341, "c": 5.858}, "sites": [["Ti", "2g", 0, 0, 0.2601], ["Ta", "1c", 0.5, 0.5, 0], ["Ge", "1d", 0.5, 0.5, 0.5]], "relaxed_in": "r²SCAN", "starting_structure": "a calculated one from the Alexandria database"}, "values": {"filled_shells": {"Ti 3d": {"electrons_per_atom": 2.9, "centre_eV": -1.41, "lower_mark_eV": -4.0, "upper_mark_eV": -0.3}, "Ta 5d": {"electrons_per_atom": 4.1, "centre_eV": -1.47, "lower_mark_eV": -3.5, "upper_mark_eV": -0.4}, "Ge 4s": {"electrons_per_atom": 1.4, "centre_eV": -9.07, "lower_mark_eV": -10.4, "upper_mark_eV": -5.7}, "Ge 4p": {"electrons_per_atom": 3.2, "centre_eV": -3.05, "lower_mark_eV": -5.3, "upper_mark_eV": -0.8}}, "states_at_the_fermi_level_per_eV_per_atom": 0.77, "mean_states_per_eV_per_atom_in_ranges_from_the_fermi_level": {"−1.5 to 0 eV": 1.19, "−0.3 to 0 eV": 0.94, "0 to 0.3 eV": 0.53, "0 to 1.5 eV": 0.66}, "shares_at_the_fermi_level_percent": {"Ti 3d": 62, "Ta 5d": 23, "Ge 4p": 8, "the rest": 7}, "states_at_the_fermi_level_per_eV_per_atom_of_its_element": {"Ti 3d": 0.96, "Ta 5d": 0.72, "Ge 4s": 0.012, "Ge 4p": 0.23}}, "ground_state": {"method": "r²SCAN", "program": "our DFT code", "energy_above_hull_meV_per_atom": 117, "magnetic_order": "none"}, "notes_on_the_results": {"notes": ["Within 1.5 eV of the Fermi level the density of states, per eV and atom and averaged over about 0.1 eV, is highest (1.64) at −0.65 eV. It stays above half of that from −1.63 to −0.03 eV, which reaches beyond those 1.5 eV. Within 1.5 eV of the Fermi level it is lowest (0.43) at +0.25 eV."]}, "run_times": {"this_property": ["Our DFT code, r²SCAN single point with density of states (4 atoms, 726 k-points, 4,400-point k-mesh for the density of states): 36 s on 4 vCPUs (Intel Xeon)."]}}